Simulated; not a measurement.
{"formula": "CoNi4Pd3", "space_group": "I4/mmm", "property": "optical response and colour of a metal", "method": {"name": "r²SCAN", "program": "dft", "known_error": "In our tests on 21 metals, its reflectance near 633 nm missed the measured one by 4 percentage points in the median, but by 19 to 28 in copper, TiN and AuAl₂, and in an earlier test by 38 in VN."}, "notes": ["The spectrum is that of independent particles, without local fields or spin–orbit coupling. The free electrons' damping isn't calculated, but taken as 0.1 eV. The transitions between bands are smeared by 0.1 eV, and their lifetimes, which would smooth peaks and dips, are left out.", "A reflectance is a flat surface's at normal incidence, and the colour is that of its mirror reflection in daylight. They and ε are means over polarisations. The film is free-standing and has that mean ε, and the sunlight is AM1.5G. The sphere is far smaller than the wavelength, and a value for a range is a mean over photon energy.", "These are the figures of the magnetic order that is given, and can change much with that order. The plasma energy and colour can be far off if the moments are false.", "The lowest plasmon is taken as the first energy at which ε₁ rises through zero with an ε₂ under 2, or under 5 if that zero is sharp.", "The remaining notes are on the crystal's structure and ground state.", "r²SCAN puts the magnetic metals Cr, Fe and Co too low in energy beside many of their compounds, so one that has been made can seem unstable, most of all where that element is among its competing phases.", "r²SCAN can give a metal moments that are too large, or that the real one lacks, and can choose the wrong order."], "values": {"unscreened_plasma_energy_of_free_electrons_eV": 5.67, "least_unscreened_plasma_energy_over_polarisations_eV": 5.38, "polarisation_of_plasmon_and_onset": "none, as they are those of the mean ε", "lowest_plasmon_eV": null, "interband_onset_eV": null, "reflectance_percent": {"450 nm": 67, "550 nm": 71, "633 nm": 73, "650 nm": 74}, "permittivity_at_633_nm": {"ε1": -17, "ε2": 19}, "interband_ε2": {"0.5 eV": 114, "0.75 eV": 47, "1 eV": 41, "1.25 eV": 38, "1.5 eV": 34, "2 eV": 18, "3 eV": 9.0, "5 eV": 5.1}, "plasmonic_quality_−ε1/ε2_at_633_nm": 0.89, "colour_CIELAB": {"L*": 87, "a*": 0, "b*": 3, "C*": 3}, "sunlight_absorbed_by_an_opaque_piece_percent": 25, "daylight_through_a_10_nm_film_percent": 22, "width_of_hyperbolic_range_eV": 0.0, "absorption_of_a_small_sphere_in_water_um2_per_um3": {"400 to 700 nm": 16, "700 to 1350 nm": 2.9}, "mean_interband_ε2_from_800_to_2500_nm": 47}, "structure": {"cell": {"a": 3.745, "c": 14.138}, "sites": [["Co", "2a", 0, 0, 0], ["Ni", "8g", 0, 0.5, 0.1202], ["Pd", "2b", 0, 0, 0.5], ["Pd", "4e", 0, 0, 0.2508]], "relaxed_in": "r²SCAN", "starting_structure": "a calculated one from the Alexandria database"}, "ground_state": {"method": "r²SCAN", "program": "dft", "energy_above_hull_meV_per_atom": 52, "magnetic_order": "ferromagnetic"}, "notes_on_the_results": {"notes": ["The free electrons' plasma energy is 5.67 eV (5.8 across c and 5.4 along c). The mean ε₁ first rises through zero at 7.94 eV, but with an ε₂ of 2.3 that is too damped to count as a plasmon. With such a loss a zero counts only if its width is under a fifth of its energy, and this one's width is 3.57 eV. The mean ε has no plasmon up to 24 eV.", "The mean ε₂ of the transitions between bands is already over 1 at 0.3 eV, the lowest energy that is looked at, so no onset is given.", "At 633 nm, depending on the polarisation, it reflects 75% across c and 69% along c, a contrast of 5 points by the unrounded values.", "The absorption of a small sphere of it in water has no strong, clear peak between 0.5 and 5 eV, but rises to 101 μm² per μm³ by 5 eV. The sphere's plasmon needs ε₁ near −3.5 and a small ε₂.", "From 7.87 eV to 8 eV, the highest that is looked at, ε₁ is negative for one polarisation and positive for another. But to count as hyperbolic it has to be larger in size than ε₂ in both, and no such range is 0.05 eV wide. Within that stretch it comes nearest at 7.92 eV, where ε is −0.08 + 2.3i across c and 0.08 + 2.2i along c."]}, "run_times": {"this_property": ["r²SCAN single point with independent-particle optics (8 atoms, 1,024 k-points, 512-point k-mesh for the optics, 149 bands, k·p interpolation between the k-points, spin-polarised): 3.7 min on 4 vCPUs (AMD EPYC)."]}}